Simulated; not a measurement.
{"formula": "Ni2Rh4IrPt", "space_group": "P4/mmm", "property": "magnetocrystalline anisotropy and orbital moments", "method": {"name": "r²SCAN with spin–orbit coupling, in the projected form, by second variation, summed by tetrahedra, without the spins' canting", "program": "dft", "known_error": "On 20 ferromagnetic metals in our tests, given their measured structures and orders, it had the measured easy direction for 16 and the anisotropy constant within a factor of two for 10, but another order can reverse its sign. r²SCAN has no unique form for spins that can tilt. On 60 random magnets with small cells, in the DFT code but with smearing, older PAW data and coarser k-meshes, the spin–orbit part in its multicollinear form, which we trust less, differed from the projected form's by a median of 21%, and had the other sign for 6."}, "notes": ["The anisotropy is for 0 K, and includes the dipolar energy. We haven't tested the orbital moments against measurements.", "An element's sites are numbered as they come in the structure.", "The remaining notes are on the crystal's structure and ground state.", "r²SCAN can give a metal moments that are too large, or that the real one lacks, and can choose the wrong order."], "caution": "Some of these results are doubtful; see the notes after them.", "structure": {"cell": {"a": 3.757, "c": 7.561}, "sites": [["Ni", "1a", 0, 0, 0], ["Ni", "1d", 0.5, 0.5, 0.5], ["Rh", "4i", 0, 0.5, 0.255], ["Ir", "1b", 0, 0, 0.5], ["Pt", "1c", 0.5, 0.5, 0]], "relaxed_in": "r²SCAN", "starting_structure": "a calculated one from the Alexandria database"}, "values": {"anisotropy_constant_MJ_per_m3": -0.33, "anisotropy_energy_meV_per_magnetic_atom": -0.11, "easy_plane_at_right_angles_to": "c", "direction_is_clear_of_the_k_point_error": true, "field_that_turns_it_out_of_the_plane_T": 2.0, "spin_magnetisation_T": 0.42, "orbital_moments_μB": {"spins along c": {"Ni1": 0.031, "Ni2": 0.029, "Rh": 0.043, "Ir": 0.022, "Pt": 0.053}, "spins along [110]": {"Ni1": 0.037, "Ni2": 0.039, "Rh": 0.049, "Ir": -0.008, "Pt": 0.015}}}, "ground_state": {"method": "r²SCAN", "program": "dft", "energy_above_hull_meV_per_atom": 35, "magnetic_order": "ferromagnetic"}, "notes_on_the_results": {"notes": ["Spin–orbit coupling is added to the collinear state by second variation. In r²SCAN the spin moments within atomic spheres are Ni1 0.96, Ni2 0.95, Rh 0.40, Ir 0.30, Pt 0.26 μB. The magnetic atoms are taken to be those of Ni1 and Ni2.", "The spins lie in the plane at right angles to c. Along c they cost 0.111 meV per magnetic atom more, so K = −0.334 MJ/m³, to within about 0.133 from the k-points and how they are summed.", "In meV per magnetic atom, the energy along [110] less that along c is made of −0.201 from spin–orbit coupling in second variation with smearing, +0.089 from removing the smearing and +0.000 from the dipolar fields between the atoms (without a sample's shape). Half the change in each element's spin–orbit energy is Ni −0.260, Rh +0.490, Ir −0.634, Pt +0.362. That splits what two elements cause together equally between them, and would add up to the first part if second order were exact.", "Orbital moments are means over a site's atoms, projected on orthogonalised (Löwdin) atomic orbitals, in second variation, and positive where parallel to the atom's spin.", "As a magnet it has no easy axis, and so no magnetic hardness.", "The elements' parts nearly cancel, so second variation may be far off a self-consistent result.", "The dipolar part is summed over the spin density of the run without spin–orbit coupling. It leaves out each atom's field on itself, taking an atom to be all the points that lie nearest to it.", "In its projected form, r²SCAN sees the spin density only along the direction that is being tested, so a tilt of the spins away from that direction has no exchange field. Symmetry lets the spins cant when they lie along some of these directions. The projected form leaves out the energy of that canting, which can exceed the whole anisotropy, and reverse its sign.", "By the DFT code's own check, second variation's spin–orbit part may be off even in sign, through terms of higher order in the coupling or too coarse a k-mesh.", "The finest k-mesh has 11,664 points. The directions' energies are summed on it by tetrahedra, which have no smearing but converge more slowly with the k-mesh. The density, the spin and orbital moments and the elements' shares have a Gaussian smearing of 0.1 eV. The PAW data and the cutoff, of 627 eV, are the defaults of the DFT code."]}, "run_times": {"this_property": ["r²SCAN single point (8 atoms, 432 k-points, spin-polarised): 69 s on 4 vCPUs (Intel Xeon).", "NumPy and SciPy, dipolar sum over the spin density: 10 s on 4 vCPUs (Intel Xeon).", "r²SCAN single point with force-theorem magnetic anisotropy, continued from the converged state, 2 runs (8 atoms, 432 k-points, spin-polarised): 8.1 min (3,456-point k-mesh for the non-self-consistent bands) and 18 min (11,664-point k-mesh for the non-self-consistent bands) on 4 vCPUs (Intel Xeon).", "Together these used 1.8 vCPU-hours."]}}